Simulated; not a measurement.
{"formula": "K2TeCl6", "space_group": "P2_1/c", "property": "band gap under pressure", "method": {"name": "r²SCAN+rVV10, from cells of slightly less and more volume with the shape and atoms relaxed, at 0 K", "program": "dft", "known_error": "In our tests of r²SCAN on nine mostly stiff crystals without moments, the gap's dE/d ln V was on average 1.0 eV from the measured one and its dE/dP 7 meV per GPa, though a soft crystal's error per GPa can be many times that."}, "notes": ["The slopes leave out spin–orbit coupling, which can change them.", "The remaining notes are on the crystal's structure and ground state.", "The gap of a halide in r²SCAN+rVV10 is typically 25 to 35% too narrow, by our tests.", "With spin–orbit coupling a gap in r²SCAN+rVV10 is usually too narrow, so it needn't be nearer the real one than the gap without."], "caution": "Some of these results are doubtful; see the notes after them.", "values": {"gap_slope_with_pressure_meV_per_GPa": -138, "gap_slope_with_log_volume_eV": 1.96, "least_direct_gap_slope_with_log_volume_eV": 0.79, "hydrostatic_bulk_modulus_GPa": 14.2}, "structure": {"cell": {"a": 6.997, "b": 7.328, "c": 12.099, "beta": 124.46}, "sites": [["K", "4e", 0.2713, 0.0683, 0.7505], ["Te", "2a", 0, 0, 0], ["Cl", "4e", 0.1769, 0.0079, 0.2507], ["Cl", "4e", 0.229, 0.7095, 0.0335], ["Cl", "4e", 0.3353, 0.1957, 0.0387]], "relaxed_in": "r²SCAN+rVV10", "starting_structure": "a calculated one from the Materials Cloud three-dimensional crystals database, as copied in the data set Massive Atomic Diversity"}, "ground_state": {"method": "r²SCAN+rVV10", "program": "dft", "energy_above_hull_meV_per_atom": 0, "band_gap_eV": 2.89, "band_gap_with_spin_orbit_eV": 2.71, "magnetic_order": "none"}, "notes_on_the_results": {"notes": ["With 2% less and more volume (steps of 0.02 in ln V), and the shape and atoms relaxed, the pressure changes by +0.31 and −0.26 GPa, which is a bulk modulus of 14.2 GPa. Each 1% of volume changes a by 0.20%, b by 0.68% and c by 0.11%, and the angles too.", "The r²SCAN+rVV10 gap changes by −40 meV when squeezed and by +39 meV when stretched, so dE/d ln V is 1.96 eV and dE/dP is −138.3 meV per GPa.", "The least direct gap changes by −15 meV when squeezed and by +16 meV when stretched, so its dE/d ln V is 0.79 eV and its dE/dP is −55.5 meV per GPa.", "A slope of under 1 eV in the volume is within the method's error, so even its sign is unsure."]}, "run_times": {"this_property": ["r²SCAN+rVV10 relaxation in a fixed cell, 9 runs (18 atoms, 72 k-points): from 13 s (3 steps) to 32 s (4 steps) on 16 vCPUs (AMD EPYC), summing to 3.0 min.", "r²SCAN+rVV10 single point with band energies, 3 runs (18 atoms, 24 k-points, bands at 39 k-points): 13 to 15 s each on 16 vCPUs (AMD EPYC), summing to 42 s.", "Together these used 59 vCPU-minutes."]}}